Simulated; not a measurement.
{"material": "rock-salt MgO with 2 Be for Mg in 16 formula units, with its cations in a quasi-random order, as a (111) film at 0% biaxial strain", "wanted": "its permittivity, soft modes and gap, as a capacitor's dielectric", "series": ["rock-salt MgO with n times 1 Be for Mg, with its cations in a quasi-random order, as a (111) film at 0% biaxial strain: the share changes", "rock-salt MgO with 2 Be for Mg in 16 formula units, with its cations in a quasi-random order, as a (hkl) film at 0% biaxial strain: the film's plane changes", "rock-salt MgO with 2 Be for Mg in 16 formula units, with its cations in a quasi-random order, as a (111) film under biaxial strain: the strain changes"], "method": "Plane-wave PAW DFT in VASP 6.6.1 (a patched build, r10), at 0 K and without spin, in a neutral periodic cell, Mg₁₄Be₂O₁₆. It has a cutoff of 600 eV, mostly the GW potentials, a correction for Pulay stress, and 16 k-points, moved a quarter of a step off Γ. Its cations' order is the one in that cell whose pair correlations are nearest to a random alloy's. The learned potential PET-MAD searched for distortions from 33 shaken starts, and PBEsol relaxed its lowest 2 minima and went on from the lowest. As each Be can leave its site in many ways, the stress-free cell at first had three searches, of which a later one replaced the first only if PBEsol put it 3 meV per formula unit lower. Each functional relaxed the atoms and the lattice itself, and went on downhill wherever a vibration at Γ was unstable, alone or with a strain, whose stiffness was taken from the learned potential. So only distortions with this cell's period were tried. PBEsol then relaxed the cell again from the lowest minimum of at least eight more searches, each four times as long as the first and from another seed. None ended in another form of this phase that was clearly lower. Lower forms may remain. The film is a bulk cell with no surfaces, which can stretch and shear out of its plane. Its strain is counted from the stress-free cell's lattice in the same functional, with the shear that its dopants' order gives it, and is positive in tension. Force constants are by central differences: along all 93 directions in PBEsol, and along the soft and polar ones (5 in r²SCAN+rVV10 and 11 in the LDA) in the others, with PBEsol's between the rest. Optical permittivities and Born charges are by perturbation theory, which VASP doesn't have for meta-GGAs. So each permittivity that is labelled r²SCAN+rVV10 has that functional's structure and forces, but PBEsol's optical part and Born charges on that structure. For fields of 1 MV/cm, the atoms are relaxed at fixed strain under the field's forces on their zero-field Born charges, with the symmetry that the field leaves. Gaps are on a finer mesh through Γ. A hybrid's is for the r²SCAN+rVV10 structure, as PBEsol's gap there plus the hybrid's change from it on a coarse mesh. The dielectric-dependent hybrid is PBE0 with its share of exact exchange set to 1 over PBEsol's mean optical permittivity there.", "definitions": "Permittivities are relative and at fixed strain, for one domain with classical ions at 0 K, and have no part from moving walls, hopping defects or carriers. a, b and c are the conventional axes of the ideal rock-salt structure, as this cell deforms them. Where it shears them, values along a, b and c are along the three perpendicular directions that lie nearest to them. A mean is a third of the trace. A numerical range is for every force constant being 0.1 eV/Å² stiffer or softer, and a permittivity is given as over a value where a direction that carries a dipole is too flat to resolve. The permittivity between two fields is the change in electric displacement over the change in field, each applied to the relaxed cell. An axis's soft mode is the lowest transverse vibration that gives at least a tenth of the ions' permittivity along it, or else the one that gives most. Where several give about a tenth, a slight change in the forces can change which that is. Even with no strain, a film's plane can split equal vibrations, and so their share. A negative frequency is an imaginary one. A polar distortion is one that allows a polarisation which the ions on their ideal sites wouldn't, and may be only a dopant's off-centring. Shifts are from the nearest ideal sites, less the anions' mean shift. Their polarisation has no part from the electrons, and includes that of the atoms that move around a dopant or vacancy, which isn't ferroelectricity. Space groups hold within 0.012 Å, and coordinations are Hoppe's effective ones. A cell's framework is the bonds of the cations on Mg's sites, up to 1.3 times each one's mean length. The cell counts as its phase while it keeps most of the ideal framework's bonds, gains few others, and keeps roughly its shape, so it may be tilted, distorted, or rebuilt around a dopant.", "known_errors": ["Against measurements, where the first method is judged by marks that were set beforehand. In these checks alone, a cell with any polar distortion counts as having a 1/ε of 0, since none of the measured crystals is ferroelectric.", "1/ε of rock-salt oxides at room temperature, in r²SCAN+rVV10, PBEsol and the LDA: 4 values are off by a mean 20%, 32% and 29%, or with signs −18%, −32% and −27% (mark 20%). That passes.", "1/ε between undoped oxides or their axes, in r²SCAN+rVV10, PBEsol and the LDA: 20 changes are off by 23%, 24% and 26% of their mean size (mark 50%); the sign is right in 20, 20 and 20 of 20 (mark 80%). That passes. Scored again afterwards, with each polar cell's own permittivity: 20 changes are off by 24%, 26% and 26% of their mean size; the sign is right in 20, 19 and 20 of 20.", "1/ε with doping or alloying, in rutile, perovskites and MgO, where Al in rutile has only a sign, in r²SCAN+rVV10, PBEsol and the LDA: 7 changes are off by 132%, 122% and 136% of their mean size (mark 50%); the sign is right in 8, 5 and 7 of 10 (mark 80%). That misses. Scored again afterwards, with each polar cell's own permittivity: 7 changes are off by 62%, 72% and 63% of their mean size; the sign is right in 8, 6 and 7 of 10.", "Anatase's soft mode under strain, with no measurement on strained rutile, in r²SCAN+rVV10, PBEsol and the LDA: 3 changes are off by 113%, 121% and 62% of their mean size (mark 50%); the sign is right in 3, 3 and 3 of 3 (mark 100%). That misses.", "The permittivity in a field has no check against measurements for such oxides.", "Undoped oxides' soft modes at room temperature, in r²SCAN+rVV10, PBEsol and the LDA: 11 values are off by a mean 17%, 27% and 15%, or with signs −14%, −27% and −9% (mark 15%). That misses.", "Lattice constants from rutile to RuO₂, IrO₂ and SnO₂, in r²SCAN+rVV10, PBEsol and the LDA: 6 changes are off by 10%, 17% and 16% of their mean size (mark 20%); the sign is right in 6, 6 and 6 of 6 (mark 100%). That passes.", "Undoped oxides' lattice constants at room temperature, in r²SCAN+rVV10, PBEsol and the LDA: 12 values are off by a mean 0.2%, 0.3% and 1.2%, or with signs −0.2%, −0.3% and −1.2% (mark 0.5%). That passes.", "Undoped oxides' optical permittivity, which for the first method is PBEsol's on its structure, in r²SCAN+rVV10, PBEsol and the LDA: 7 values are off by a mean 15%, 16% and 15%, or with signs 15%, 16% and 15% (mark 10%). That misses.", "Undoped oxides' gaps, mostly optical ones, in HSE06, the dielectric-dependent hybrid, r²SCAN+rVV10, PBEsol and the LDA: 18 values are off by a mean 8%, 6%, 29%, 42% and 40%, or with signs −2.6%, 3.0%, −29%, −42% and −40% (mark 10%); 11 changes are off by 38%, 20%, 38%, 48% and 43% of their mean size (mark 50%); the sign is right in 10, 11, 10, 9 and 10 of 11 (mark 80%). That passes.", "Measured films of about Mg₁₃Be₃O₁₆ have a permittivity of 18 (Lee and others), nearly twice MgO's, which this method misses: r²SCAN+rVV10 gives about 9.6, against MgO's 9.5.", "A finer k-mesh moved a soft mode's force constant by up to 0.1 eV/Å² in rutile, anatase and SrTiO₃, which is about 3% of a permittivity of 100, and 30% of one of 1,000. Equivalent axes can differ by as much. Four cases were repeated whole on finer meshes, which moved their gaps by under 1%.", "In the first 63 repeats in Quantum ESPRESSO, with other potentials, PBEsol's 1/ε differed by a median 3%. Soft crystals differed more: KTaO₃'s permittivity was about 330 here and 2,500 there, and BaO's 109 and 75.", "A doped cell is one arrangement, and not an average over them. So the arrangement, and the cell's shape, can decide the sign of a change, and of a trend with the share.", "The learned potential slightly favours polar forms. Of the first 135 cells that were searched again from another seed, two ended lower, by 1 and 4 meV per formula unit. "], "static_permittivity_normal_to_the_film": {"r²SCAN+rVV10": 9.5, "PBEsol": 10.1, "LDA": 9.58}, "static_permittivity_along_a_b_c": {"r²SCAN+rVV10": [10.2, 9.44, 9.44], "PBEsol": [10.9, 10.1, 10.1], "LDA": [10.4, 9.6, 9.59]}, "mean_static_permittivity": {"r²SCAN+rVV10": 9.7, "PBEsol": 10.3, "LDA": 9.85}, "principal_static_permittivities": {"r²SCAN+rVV10": [9.14, 9.75, 10.2], "PBEsol": [9.72, 10.4, 10.9], "LDA": [9.2, 9.99, 10.4]}, "optical_permittivity_along_a_b_c": {"PBEsol on the r²SCAN+rVV10 structure": [3.2, 3.18, 3.18], "PBEsol": [3.22, 3.2, 3.2], "LDA": [3.16, 3.14, 3.14]}, "normal to the film": {"static_permittivity's_numerical_range": {"r²SCAN+rVV10": [9.44, 9.56], "PBEsol": [10.0, 10.2], "LDA": [9.52, 9.64]}, "permittivity_between_fields_of_±1_MV_per_cm": {"r²SCAN+rVV10": 9.5, "PBEsol": 10.1, "LDA": 9.59}, "polarisation_gained_in_each_field_uC_per_cm2": {"r²SCAN+rVV10": [0.75, 0.75], "PBEsol": [0.81, 0.81], "LDA": [0.76, 0.76]}, "energy_stored_in_each_field_J_per_cm3": {"r²SCAN+rVV10": [0.38, 0.38], "PBEsol": [0.4, 0.4], "LDA": [0.38, 0.38]}}, "soft_mode_along_a_b_c_per_cm": {"r²SCAN+rVV10": [409, 459, 459], "PBEsol": [388, 440, 440], "LDA": [388, 461, 461]}, "its_share_of_the_ions'_permittivity": {"r²SCAN+rVV10": [0.37, 0.13, 0.12], "PBEsol": [0.34, 0.14, 0.13], "LDA": [0.12, 0.14, 0.14]}, "the_cell's_lowest_and_highest_optical_vibration_per_cm": {"PBEsol": [197, 843]}, "gap_eV": {"r²SCAN+rVV10": 5.5, "PBEsol": 4.46, "LDA": 4.85, "HSE06": 6.44, "dielectric-dependent hybrid": 7.84}, "dielectric-dependent_hybrid's_share_of_exact_exchange": 0.314, "space_group": {"r²SCAN+rVV10": "Cm, with a polar distortion", "PBEsol": "Cm, with a polar distortion", "LDA": "Cm, with a polar distortion"}, "a_b_c_A": {"r²SCAN+rVV10": [4.179, 4.163, 4.163], "PBEsol": [4.199, 4.185, 4.185], "LDA": [4.144, 4.135, 4.135]}, "angles_deg": {"r²SCAN+rVV10": [90.6, 89.9, 90.1], "PBEsol": [90.6, 89.9, 90.1], "LDA": [90.5, 89.9, 90.1]}, "volume_per_formula_unit_A3": {"r²SCAN+rVV10": 18.11, "PBEsol": 18.38, "LDA": 17.71}, "mean_polar_shift_of_Mg_along_a_b_c_A": {"r²SCAN+rVV10": [0.011, -0.026, 0.026], "PBEsol": [0.012, -0.027, 0.027], "LDA": [0.01, -0.025, 0.025]}, "polarisation_of_the_ions'_shifts_by_formal_charges_uC_per_cm2": {"r²SCAN+rVV10": 19.7, "PBEsol": 19.2, "LDA": 18.8}, "as_a_film": {"normal_along_a_b_c": [0.57, 0.58, 0.58], "mean_stress_in_the_plane_GPa": {"r²SCAN+rVV10": 0.0, "PBEsol": 0.0, "LDA": 0.0}, "energy_over_the_stress-free_cell_meV_per_formula_unit": {"r²SCAN+rVV10": 0.0, "PBEsol": 0.0, "LDA": 0.0}}, "what_explains_them_in_r²SCAN+rVV10": {"by_element": {"Be": {"mean_bond_A": 1.627, "shortest_bond_A": 1.595, "coordination": 3.0, "largest_shift_A": 0.78, "mean_PBEsol_born_charge_along_a_b_c_e": [1.98, 1.93, 1.93]}, "Mg": {"mean_bond_A": 2.083, "shortest_bond_A": 1.988, "coordination": 5.9, "largest_shift_A": 0.12, "mean_PBEsol_born_charge_along_a_b_c_e": [1.96, 1.97, 1.97]}, "O": {"largest_shift_A": 0.2, "mean_PBEsol_born_charge_along_a_b_c_e": [-1.97, -1.96, -1.96]}}, "framework's_bonds": {"ideal": 96, "lost": 6, "new": 0}, "valence_edge": {"over_the_mean_potential_at_the_oxygen_cores_eV": 121.52, "elements'_shares": {"O": 0.97}}, "conduction_edge": {"over_the_mean_potential_at_the_oxygen_cores_eV": 127.02, "elements'_shares": {"O": 0.5, "Mg": 0.39, "Be": 0.11}}}, "changes": {"from": "rock-salt MgO with 2 Be for Mg in 16 formula units, with its cations in a quasi-random order, stress-free", "1000 over the mean static permittivity": {"r²SCAN+rVV10": -0.1, "PBEsol": 0.0, "LDA": 0.1, "methods_agree_on_the_sign": "too close to tell"}, "the gap, in eV": {"r²SCAN+rVV10": 0.0, "PBEsol": 0.0, "LDA": 0.0, "HSE06": 0.0, "dielectric-dependent hybrid": 0.0, "methods_agree_on_the_sign": "too close to tell"}}, "r²SCAN+rVV10_structure": {"cell_A": [[4.179, 4.139, 4.144], [4.175, 4.183, -4.183], [-4.184, 4.187, -4.187]], "fractional_positions": {"Be": "0.2500 0.9131 0.7530; 0.2500 0.2360 0.9048", "Mg": "0.0105 0.2545 0.2494; 0.0047 0.0066 0.0034; 0.9932 0.7413 0.7576; 0.9979 0.5020 0.4915; 0.5022 0.2499 0.7437; 0.2500 0.4977 0.2441; 0.2500 0.7477 0.4961; 0.4895 0.0150 0.4889; 0.7444 0.0082 0.2527; 0.7611 0.2508 0.5107; 0.7556 0.5026 0.7582; 0.4953 0.7612 0.2487; 0.5068 0.4845 0.0145; 0.7388 0.7619 0.9996", "O": "0.0232 0.9882 0.5287; 0.0133 0.2557 0.7624; 0.9814 0.5203 0.9993; 0.4868 0.0190 0.9992; 0.2500 0.9929 0.2591; 0.5038 0.5042 0.5055; 0.9962 0.7580 0.2517; 0.2500 0.4752 0.7656; 0.2500 0.2621 0.4909; 0.5186 0.2517 0.2679; 0.7520 0.0035 0.7554; 0.4768 0.7614 0.7555; 0.2500 0.7614 0.9827; 0.7480 0.5055 0.2533; 0.7521 0.2529 0.0039; 0.7479 0.7550 0.5018"}}, "run_times": ["a search with the learned potential PET-MAD, 11 runs (32 atoms): 78 to 291 s each on 16 vCPUs (AMD EPYC).", "a search with the learned potential PET-MAD, 9 runs (32 atoms): 117 to 192 s each on 32 vCPUs (AMD EPYC, Intel Xeon).", "PBEsol relaxation in VASP, 12 runs (32 atoms): 47 to 202 s each on 32 vCPUs (AMD EPYC, Intel Xeon).", "PBEsol forces on displaced atoms in VASP, 22 runs (32 atoms): 262 to 495 s each on 32 vCPUs (AMD EPYC, Intel Xeon).", "r²SCAN+rVV10 relaxation in VASP, 2 runs (32 atoms): 378 to 678 s each on 32 vCPUs (AMD EPYC).", "PBEsol permittivity and Born charges by perturbation theory in VASP, 4 runs (32 atoms): 276 to 353 s each on 32 vCPUs (AMD EPYC, Intel Xeon).", "r²SCAN+rVV10 forces on displaced atoms in VASP, 6 runs (32 atoms): 284 to 897 s each on 32 vCPUs (AMD EPYC, Intel Xeon).", "r²SCAN+rVV10 relaxation under constant forces in VASP, 4 runs (32 atoms): 382 to 460 s each on 32 vCPUs (AMD EPYC, Intel Xeon).", "PBEsol relaxation under constant forces in VASP, 4 runs (32 atoms): 79 to 110 s each on 32 vCPUs (AMD EPYC, Intel Xeon).", "LDA relaxation in VASP, 2 runs (32 atoms): 87 to 135 s each on 32 vCPUs (AMD EPYC).", "LDA forces on displaced atoms in VASP, 10 runs (32 atoms): 52 to 310 s each on 32 vCPUs (AMD EPYC, Intel Xeon).", "LDA permittivity and Born charges by perturbation theory in VASP, 2 runs (32 atoms): 261 to 331 s each on 32 vCPUs (AMD EPYC).", "LDA relaxation under constant forces in VASP, 4 runs (32 atoms): 93 to 106 s each on 32 vCPUs (AMD EPYC, Intel Xeon).", "r²SCAN+rVV10 levels on a fine mesh in VASP (32 atoms): 172 s on 32 vCPUs (Intel Xeon).", "PBEsol levels on a fine mesh in VASP, 3 runs (32 atoms): 64 to 129 s each on 32 vCPUs (AMD EPYC, Intel Xeon).", "LDA levels on a fine mesh in VASP (32 atoms): 60 s on 32 vCPUs (Intel Xeon).", "HSE06 single point in VASP, 2 runs (32 atoms): 333 to 399 s each on 32 vCPUs (AMD EPYC, Intel Xeon).", "dielectric-dependent hybrid single point in VASP (32 atoms): 435 s on 32 vCPUs (AMD EPYC)."]}